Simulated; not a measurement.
{"formula": "V0.5Mo0.5", "space_group": "Im-3m", "property": "random alloy", "of": {"alloy": "V1-xMox", "x": 0.5}, "method": {"name": "r²SCAN on a special quasirandom cell of 60 atoms, at 0 K and without the entropy of mixing", "program": "The DFT code, and icet 4.0 for the arrangement", "known_error": "In our tests on six alloys of two metals, the mixing energy missed the measured or fitted one by 17 meV per atom on average, and by 48 in Cu–Au."}, "notes": ["Neither end member was found to have moments, and the cell was calculated without spin.", "The distances are means over each shared site's 8 nearest atoms.", "The formation energy is relative to bcc Mo and bcc V."], "caution": "Some of these results are doubtful; see the notes after them.", "structure": {"cell": {"a": 3.065}, "sites": [[{"V": 0.5, "Mo": 0.5}, "2a", 0, 0, 0]], "relaxed_in": "r²SCAN", "starting_structure": "one between the relaxed V and Mo, both begun in the structure of V, which is a measured one from the Crystallography Open Database"}, "values": {"mixing_energy_meV_per_atom": -104.9, "interaction_parameter_eV_per_shared_site": -0.42, "formation_energy_eV_per_atom": -0.105, "density_g_per_cm3": 8.48, "volume_Å3_per_atom": 14.39, "volume_above_vegards_law_percent": -0.2, "mean_nearest_neighbour_distances_Å": {"V–V": 2.65, "V–Mo": 2.65, "Mo–Mo": 2.67}}, "ground_state": {"method": "r²SCAN", "program": "dft", "energy_above_hull_meV_per_atom": 26}, "notes_on_the_results": {"notes": ["Among measured and predicted phases the hull is of V4Mo5 (C2/m) and V3Mo2 (R-3m), and lies 131 meV per atom below the end members in this structure, from which the mixing energy is taken.", "The mixing energy takes the end members on their usual meshes, and would be −104.4 meV per atom with them on the cell's own k-points. In our tests on small cells of metals, the k-points left errors of up to 4 meV per atom in the mixing energy.", "The structure is the supercell's average, in V's symmetry, and the atoms lie up to 0.07 Å from its sites. A learned potential took the relaxation's first steps, and DFT finished it.", "Another structure of this formula, one from OQMD in space group Pm-3m, lies 26 meV per atom below the crystal. That structure has a formation energy of −0.130 eV per atom and 14.3 Å³ per atom, and is listed with 2 atoms in its primitive cell. On its own mesh of k-points, that structure's gap is zero in r²SCAN."]}, "run_times": {"this_property": ["r²SCAN single point, 11 runs: from 1 s (1 atom, 9×9×9 k-mesh, spin-polarised) to 11 s (1 atom, 7,500 k-points) on 4 vCPUs (AMD EPYC), summing to 57 s.", "r²SCAN single point (60 atoms, 5×5×5 k-mesh): 16 min on 16 vCPUs (Intel Xeon).", "r²SCAN relaxation, 8 runs (1 atom): from 2 s (14×14×14 k-mesh, 4 steps) to 57 s (26×26×26 k-mesh, spin-polarised, 4 steps) on 4 vCPUs, summing to 1.9 min.", "r²SCAN relaxation (60 atoms, 60 k-points, 5 steps): 19 min on 16 vCPUs (AMD EPYC).", "r²SCAN single point with band energies, 2 runs (1 atom): 2 s (15×15×15 k-mesh, bands at 467 k-points) and 2 s (14×14×14 k-mesh, bands at 413 k-points) on 4 vCPUs.", "The learned potential PET-MAD, first guess at the structure, which DFT may not use (1 atom): 12 s on 4 vCPUs (AMD EPYC).", "The learned potential PET-MAD, relaxations of the shaken end members, with the choice of their supercell (60 atoms): 44 s on 4 vCPUs (AMD EPYC).", "icet and the learned potential PET-MAD, search for a special quasirandom structure, and its relaxation to start DFT from (60 atoms): 32 s on 4 vCPUs (AMD EPYC).", "Together these used 9.5 vCPU-hours.", "Its runs, timed or not, include those on its pure end members."]}}